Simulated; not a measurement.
{"formula": "ScTa5C6", "space_group": "C2/m", "property": "plasma frequency and Fermi velocity", "method": {"name": "r²SCAN", "program": "The DFT code and BoltzTraP2 26.3.1", "known_error": "In our tests on 28 metals, its plasma frequencies missed the measured ones by 13% in the median and were mostly too high, most of all in the magnets Fe and FeSn, at 1.7 and 2.6 times the measured."}, "notes": ["BoltzTraP2 interpolated the bands from 1241 irreducible k-points. The sums over the Fermi surface are at 300 K, without spin–orbit coupling. The plasma frequency is Drude's, unscreened. All electrons are taken to have one mean free path λ, which isn't calculated. Correlations that make electrons heavier are left out."], "values": {"plasma_frequency_eV": 5.67, "rms_fermi_velocity_1e5_m_per_s": 7.45, "resistivity_times_mean_free_path_1e-16_ohm_m2": 12.0, "lowest_plasma_frequency_eV": 5.19, "highest_plasma_frequency_eV": 6.27, "resistivity_times_mean_free_path_along_best_axis_1e-16_ohm_m2": 10.0, "resistivity_times_mean_free_path_along_worst_axis_1e-16_ohm_m2": 13.8}, "structure": {"cell": {"a": 5.483, "b": 9.494, "c": 5.488, "beta": 109.48}, "sites": [["Sc", "2a", 0, 0, 0], ["Ta", "2d", 0, 0.5, 0.5], ["Ta", "4g", 0, 0.334, 0], ["Ta", "4h", 0, 0.1633, 0.5], ["C", "4i", 0.2529, 0, 0.7495], ["C", "8j", 0.2467, 0.3316, 0.7452]], "relaxed_in": "r²SCAN", "starting_structure": "a calculated one from the Alexandria database"}, "ground_state": {"method": "r²SCAN", "program": "dft", "energy_above_hull_meV_per_atom": 0, "magnetic_order": "none"}, "notes_on_the_results": {"notes": ["The plasma frequency is 6.27 eV at 10° from [101], 5.51 along b and 5.19 at 10° from [10−1], with a root mean square of 5.67. On their own k-mesh, these sums have 0.25 states per eV and atom at the Fermi level.", "The resistivity times λ is 10.0 × 10⁻¹⁶ Ω m² at 11° from [101], 12.8 along b and 13.8 at 11° from [10−1], with a harmonic mean of 12.0."]}, "run_times": {"this_property": ["r²SCAN single point with band energies, 5 runs (12 atoms, 7×7×7 k-mesh): from 11 s (bands at 165 k-points) to 22 s (bands at 1,241 k-points) on 16 vCPUs (AMD EPYC), summing to 76 s.", "BoltzTraP2, band interpolation and Boltzmann transport, 3 runs (12 atoms, 5 bands): from 9 s (165 irreducible k-points) to 10 s (1,241 irreducible k-points) on 4 vCPUs (AMD EPYC), summing to 28 s.", "Together these used 22 vCPU-minutes."]}}